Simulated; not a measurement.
{"material": "amorphous Nb₀.₉Zr₀.₁O₂.₄₅ on GaN", "family": "amorphous insulators on GaN and silicon carbide", "design": {"channel": "GaN", "host": "Nb", "guest": "Zr", "share": 0.1, "nitrogen": 0}, "what": "one cell of amorphous Nb₀.₉Zr₀.₁O₂.₄₅", "formula": "Nb26Zr3O71", "method": "Quenched from the melt with the learned potential PET-MAD, which also gave the vibrations, and relaxed with its cell in r²SCAN (our DFT code). The gap with vibrations is from one snapshot, so its difference from the gap at rest is noisy. A gap is at Γ. It passes over one filled level for every 20 anions, and up to as many empty ones that are spread over fewer than ten atoms. Our DFT code is version 0.2.0, and VASP is version 6.6.1, in our patched build r10. PET-MAD gives forces in two ways, as the gradient of its energy and by a quicker direct prediction, which needn't agree with it. This cell was quenched with the gradient, and the glasses in the method's own check against measurements with the direct forces. The optical permittivity is from r²SCAN in VASP.", "check_against_measurements": {"summary": "Barriers for holes were compared with 18 photoemission values from three groups, mostly of simple oxides on GaN. A change of insulator within one group's values was 0.63 eV off, against 1.03 eV for predicting no change, but among the metal oxides alone it was hardly better than predicting no change. Barriers for electrons failed the same check (1.6 eV off, no better than no change), and oxynitrides, the interface's own dipole and the other properties are unchecked.", "properties": {"barrier for holes": {"bar": "missed, with an error in a change of 0.63 eV, where 0.5 was allowed and predicting no change gives 1.03", "least_change_taken_as_resolved": "0.65 eV"}}, "failed": {"barrier for electrons": "an error in a change of 1.63 eV, against a bar of 0.50 and 1.60 for predicting no change"}}, "known_limit": "Against 12 measured cases on GaN and SiC, ten of this method's conduction edges were within about 0.8 eV, as often high as low. MgO's was about 3 eV too low, and that of an oxide of Al and Ti 1.5 eV too high. So a change in the barrier for electrons between insulators was no better than predicting none.", "caveats": ["By our own rule, a cell is partly crystallised if its cations' strongest Bragg peak is over half a perfect crystal's. Glassy ones have 0.15 to 0.4 of it, and some lie between.", "The hybrid's gaps of these glasses can miss those of real films by about 2 eV either way. Silica's is 9.9 eV against a measured 8.9 (Afanas'ev and Stesmans, 2000), and MgO's barriers on GaN are 2.3 eV for holes and 0.1 for electrons, against a measured 1.2 and 2.8 (Supardan and colleagues, 2019)."], "quench_ps": 14.4, "partly_crystallised": false, "density_g_cm3": 4.035, "optical_permittivity_zz": 4.167, "gap_ev": {"r2scan": 3.513, "hse06": 4.537, "dielectric_dependent_pbe0": 5.209, "dielectric_dependent_pbe0_with_vibrations": 4.882}, "cations": {"Nb": {"anions_around": 5.385, "median_bond_angstrom": 1.951}, "Zr": {"anions_around": 6.0, "median_bond_angstrom": 2.11}}, "largest_force_left_ev_angstrom": 0.046, "structure_from_learned_potential": {"lattice_angstrom": [[11.772, 0.0, 0.0], [0.0, 11.772, 0.0], [0.0, 0.0, 11.772]], "sites_fractional": [["O", 0.8466, 0.3445, 0.3275], ["Nb", 0.3989, 0.279, 0.4017], ["Nb", 0.287, 0.0524, 0.8769], ["O", 0.4771, 0.8496, 0.0773], ["Nb", 0.0022, 0.941, 0.4589], ["O", 0.0138, 0.3062, 0.4793], ["O", 0.2191, 0.3385, 0.6282], ["Nb", 0.6875, 0.4427, 0.7386], ["O", 0.1521, 0.6823, 0.1971], ["O", 0.5556, 0.8582, 0.6565], ["Nb", 0.1747, 0.7794, 0.8529], ["O", 0.626, 0.2883, 0.1453], ["O", 0.8613, 0.9613, 0.5596], ["O", 0.1984, 0.2969, 0.9807], ["O", 0.4228, 0.3216, 0.0238], ["Nb", 0.5868, 0.1465, 0.2224], ["O", 0.7489, 0.4713, 0.6], ["O", 0.7241, 0.0832, 0.2428], ["Nb", 0.5517, 0.877, 0.8085], ["O", 0.0497, 0.4826, 0.2543], ["O", 0.8292, 0.398, 0.8327], ["Nb", 0.9423, 0.2719, 0.7893], ["O", 0.4272, 0.4301, 0.3973], ["O", 0.7937, 0.0217, 0.0295], ["O", 0.047, 0.7292, 0.783], ["O", 0.4583, 0.5439, 0.9873], ["O", 0.0942, 0.8802, 0.3432], ["O", 0.0716, 0.2025, 0.7052], ["O", 0.6703, 0.8597, 0.9314], ["Nb", 0.8645, 0.0015, 0.1834], ["O", 0.5484, 0.2052, 0.3816], ["O", 0.9105, 0.6352, 0.9303], ["O", 0.3406, 0.6262, 0.3294], ["O", 0.6351, 0.2926, 0.6976], ["O", 0.931, 0.6209, 0.6452], ["O", 0.6509, 0.424, 0.935], ["Zr", 0.126, 0.8502, 0.1762], ["O", 0.893, 0.8643, 0.8507], ["Nb", 0.4152, 0.981, 0.1362], ["O", 0.2911, 0.1847, 0.7968], ["O", 0.8794, 0.3007, 0.644], ["O", 0.9006, 0.988, 0.3405], ["O", 0.0414, 0.8092, 0.5516], ["Zr", 0.7153, 0.7303, 0.3367], ["Nb", 0.8035, 0.9882, 0.8767], ["O", 0.3339, 0.083, 0.0232], ["O", 0.5028, 0.7287, 0.8476], ["Nb", 0.8018, 0.5274, 0.962], ["Nb", 0.073, 0.1843, 0.0407], ["O", 0.8623, 0.4462, 0.0896], ["Nb", 0.8772, 0.7069, 0.7747], ["O", 0.637, 0.0637, 0.5661], ["O", 0.2884, 0.6721, 0.8246], ["Nb", 0.4944, 0.5778, 0.3175], ["O", 0.1662, 0.2172, 0.176], ["O", 0.7398, 0.8394, 0.1959], ["Nb", 0.4275, 0.5806, 0.8439], ["O", 0.3177, 0.4498, 0.8166], ["O", 0.5327, 0.4835, 0.1955], ["O", 0.4323, 0.9778, 0.8427], ["O", 0.2175, 0.9239, 0.7982], ["O", 0.967, 0.8893, 0.1363], ["Nb", 0.8911, 0.4707, 0.2485], ["Nb", 0.854, 0.374, 0.4988], ["O", 0.123, 0.6063, 0.4334], ["O", 0.8741, 0.1231, 0.8177], ["Nb", 0.984, 0.666, 0.5016], ["O", 0.9691, 0.2648, 0.9594], ["Nb", 0.2864, 0.3076, 0.1249], ["Nb", 0.2137, 0.3378, 0.7872], ["O", 0.2645, 0.9421, 0.179], ["Nb", 0.1885, 0.569, 0.2904], ["Nb", 0.5525, 0.4007, 0.058], ["Nb", 0.6018, 0.2131, 0.5576], ["O", 0.7514, 0.5961, 0.8019], ["O", 0.88, 0.7419, 0.4132], ["O", 0.7976, 0.5948, 0.2618], ["O", 0.4448, 0.2453, 0.5581], ["Nb", 0.7135, 0.9138, 0.5896], ["O", 0.263, 0.4445, 0.1982], ["O", 0.7748, 0.7879, 0.6812], ["Zr", 0.635, 0.7761, 0.0798], ["O", 0.6846, 0.9881, 0.7668], ["O", 0.1573, 0.8025, 0.0031], ["O", 0.4787, 0.0183, 0.2744], ["O", 0.9107, 0.5149, 0.4424], ["Nb", 0.1249, 0.2253, 0.5458], ["O", 0.5392, 0.0853, 0.084], ["O", 0.605, 0.6103, 0.4211], ["O", 0.7186, 0.2892, 0.4818], ["O", 0.3923, 0.242, 0.2359], ["O", 0.5389, 0.5124, 0.7464], ["O", 0.0847, 0.0678, 0.5085], ["O", 0.1253, 0.0701, 0.9485], ["O", 0.0671, 0.3909, 0.8072], ["O", 0.6978, 0.6213, 0.0364], ["O", 0.2464, 0.2337, 0.4341], ["O", 0.6755, 0.8502, 0.4535], ["O", 0.5658, 0.7026, 0.233], ["O", 0.9641, 0.1203, 0.1485]]}, "structure_after_r2scan": {"lattice_angstrom": [[11.774, -0.112, 0.257], [-0.112, 11.601, -0.219], [0.257, -0.219, 11.535]], "sites_fractional": [["O", 0.8472, 0.3329, 0.3164], ["Nb", 0.392, 0.2803, 0.415], ["Nb", 0.2925, 0.0677, 0.8737], ["O", 0.4554, 0.8532, 0.0893], ["Nb", 0.9899, 0.9519, 0.4619], ["O", 0.0326, 0.3169, 0.445], ["O", 0.2015, 0.3592, 0.6411], ["Nb", 0.6871, 0.4376, 0.7397], ["O", 0.1673, 0.7034, 0.1718], ["O", 0.5537, 0.8355, 0.6764], ["Nb", 0.1895, 0.794, 0.8386], ["O", 0.6367, 0.2899, 0.1337], ["O", 0.8437, 0.9756, 0.5579], ["O", 0.203, 0.2806, 0.9775], ["O", 0.4286, 0.3185, 0.0184], ["Nb", 0.5939, 0.1502, 0.2191], ["O", 0.7686, 0.4474, 0.6004], ["O", 0.7215, 0.076, 0.2362], ["Nb", 0.5545, 0.8817, 0.8271], ["O", 0.04, 0.5047, 0.2283], ["O", 0.8334, 0.3884, 0.8247], ["Nb", 0.9506, 0.2705, 0.8062], ["O", 0.4044, 0.4369, 0.4126], ["O", 0.8299, 0.0271, 0.0365], ["O", 0.063, 0.7357, 0.7701], ["O", 0.4642, 0.5493, 0.0014], ["O", 0.0832, 0.8868, 0.3436], ["O", 0.0879, 0.2003, 0.7345], ["O", 0.6719, 0.8851, 0.9535], ["Nb", 0.8495, 0.9538, 0.1854], ["O", 0.5594, 0.2267, 0.3802], ["O", 0.9213, 0.6392, 0.9183], ["O", 0.3301, 0.635, 0.3236], ["O", 0.6311, 0.29, 0.6949], ["O", 0.942, 0.6113, 0.6343], ["O", 0.6539, 0.4273, 0.9247], ["Zr", 0.1098, 0.8743, 0.1669], ["O", 0.8969, 0.868, 0.843], ["Nb", 0.404, 0.9948, 0.1445], ["O", 0.3101, 0.1955, 0.7873], ["O", 0.9442, 0.301, 0.6338], ["O", 0.8908, 0.9911, 0.3364], ["O", 0.0138, 0.8198, 0.5529], ["Zr", 0.6992, 0.7226, 0.3313], ["Nb", 0.806, 0.9881, 0.8825], ["O", 0.3246, 0.101, 0.0322], ["O", 0.5297, 0.7314, 0.8936], ["Nb", 0.8094, 0.5314, 0.9552], ["Nb", 0.0767, 0.158, 0.0476], ["O", 0.8622, 0.4451, 0.0768], ["Nb", 0.8912, 0.7057, 0.7628], ["O", 0.6114, 0.0512, 0.5711], ["O", 0.3138, 0.6911, 0.8269], ["Nb", 0.4758, 0.5735, 0.3253], ["O", 0.1524, 0.2269, 0.1816], ["O", 0.7178, 0.8388, 0.19], ["Nb", 0.4337, 0.5839, 0.8555], ["O", 0.3196, 0.4582, 0.8336], ["O", 0.5221, 0.47, 0.2054], ["O", 0.4365, 0.9826, 0.8613], ["O", 0.2414, 0.9323, 0.7764], ["O", 0.9385, 0.8269, 0.1559], ["Nb", 0.8841, 0.4675, 0.2415], ["Nb", 0.8743, 0.3596, 0.4879], ["O", 0.1122, 0.6289, 0.4104], ["O", 0.8645, 0.1273, 0.8145], ["Nb", 0.9726, 0.6708, 0.4838], ["O", 0.9678, 0.2381, 0.9812], ["Nb", 0.2859, 0.3004, 0.125], ["Nb", 0.2135, 0.3406, 0.8029], ["O", 0.2532, 0.9633, 0.1927], ["Nb", 0.1832, 0.5854, 0.2621], ["Nb", 0.5552, 0.3992, 0.057], ["Nb", 0.6063, 0.2026, 0.5481], ["O", 0.7622, 0.5948, 0.7946], ["O", 0.8661, 0.7378, 0.3982], ["O", 0.7744, 0.5771, 0.2597], ["O", 0.4492, 0.2499, 0.5631], ["Nb", 0.7058, 0.905, 0.5955], ["O", 0.2611, 0.4504, 0.1798], ["O", 0.7848, 0.7826, 0.6692], ["Zr", 0.6028, 0.7628, 0.0692], ["O", 0.6844, 0.9833, 0.7699], ["O", 0.1586, 0.8351, 0.9889], ["O", 0.4731, 0.0354, 0.2818], ["O", 0.9069, 0.5118, 0.427], ["Nb", 0.107, 0.2427, 0.5608], ["O", 0.5365, 0.0872, 0.0811], ["O", 0.5854, 0.6164, 0.427], ["O", 0.7575, 0.2432, 0.498], ["O", 0.3838, 0.2469, 0.2423], ["O", 0.5434, 0.5205, 0.7469], ["O", 0.0675, 0.0823, 0.5208], ["O", 0.1314, 0.0647, 0.9235], ["O", 0.0672, 0.3931, 0.8439], ["O", 0.7036, 0.6215, 0.0371], ["O", 0.2451, 0.2285, 0.4563], ["O", 0.665, 0.8458, 0.4543], ["O", 0.5533, 0.6941, 0.2291], ["O", 0.0197, 0.033, 0.1392]]}, "run_times": ["r²SCAN and HSE06 on the channel's crystal in our DFT code (4 atoms): 11 s on 16 vCPUs (Intel Xeon).", "melt and quench of the insulator on the channel with PET-MAD, 10 runs (284 atoms): 733 to 1,708 s each on 16 vCPUs (AMD EPYC, Intel Xeon).", "r²SCAN relaxation of the stack in our DFT code, 10 runs (374 atoms): 460 to 1,990 s each on 16 vCPUs (Intel Xeon).", "melt, quench and vibrations of the glass with PET-MAD, on its energy's gradient, 6 runs (100 atoms): 3,254 to 3,373 s each on 4 vCPUs (AMD EPYC).", "r²SCAN relaxation of the glass in our DFT code, 6 runs (100 atoms): 130 to 1,316 s each on 16 vCPUs (AMD EPYC, Intel Xeon).", "levels of the glass in our DFT code, once with HSE06 and twice with dielectric-dependent PBE0, 6 runs (100 atoms): 239 to 862 s each on 16 vCPUs (AMD EPYC, Intel Xeon)."]}